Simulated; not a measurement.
{"formula": "Ga2S3", "space_group": "Imm2", "property": "doping limits", "method": {"name": "r²SCAN supercells of the charged native defects, at one k-point, corrected for their size, and set against HSE06's band edges", "program": "VASP 6.6.1, with our DFT code for the band edges and the permittivity, and pydefect 0.10.1 for the correction", "known_error": "Where two crystals' limits differed by 0.75 eV or more, the one with the lower value had reached the higher measured carrier density in 26 of 26 p-type pairs, mostly against three oxides, and 36 of 47 n-type ones, and in wide gaps the limits can be too hopeful by 0.7 eV or more."}, "notes": ["The limits are from vacancies of Ga and S; interstitial Ga and S; the antisites S on Ga and Ga on S. Net charges are in brackets, with any spin. With its electrons paired, each is taken at its usual charges, or, if it has none, at growing charges of both signs, up to one that is too great for it, and beyond 4 only as far as its ions' full charges lead. Unpaired electrons are tried where one of those states has a level for them. A listed state needn't be the defect's stable one anywhere in the gap, and at a high charge may include carriers that the host traps beside it. The supercell has 50 atoms, and its images lie 11.1 Å apart. There, at one mean-value k-point, away from Γ, VASP relaxed 47 defect structures with PBEsol, and then, with r²SCAN, each defect's best at each charge that it held. A relaxation stops, often at its first step in the second functional, once it is predicted to gain under 4 meV more in the first or 8 meV in the second, and that gain is counted. One that runs out of steps may have up to 50 meV left. The size correction (after Kumagai and Oba) uses a static permittivity of 7.8 to 11.1 by axis.", "A limit is the Fermi level at which the first of these native defects costs nothing, and says nothing of whether a dopant dissolves or is shallow.", "The remaining notes are on the crystal's structure and ground state.", "The gap in r²SCAN is typically 20 to 30% too narrow, by our tests."], "caution": "Some of these results are doubtful; see the notes after them.", "structure": {"cell": {"a": 3.677, "b": 11.139, "c": 5.365}, "sites": [["Ga", "4d", 0, 0.1592, 0], ["S", "2a", 0, 0, 0.2434], ["S", "4d", 0, 0.3337, 0.236]], "relaxed_in": "r²SCAN", "starting_structure": "a calculated one from the Alexandria database"}, "values": {"host_band_gap_eV": 2.58, "p_type_limit_above_valence_band_eV": null, "n_type_limit_below_conduction_band_eV": 0.18, "growth_for_these_limits": "the best for each doping", "are_only_lower_bounds": true}, "ground_state": {"method": "r²SCAN", "program": "our DFT code", "energy_above_hull_meV_per_atom": 0, "magnetic_order": "none"}, "notes_on_the_results": {"notes": ["Aligned by the mean electrostatic potential, HSE06's valence-band top lies 0.43 eV below r²SCAN's, and its conduction-band bottom 0.20 eV above r²SCAN's, whose gap is 1.95 eV with the supercell's settings. The chemical potentials are bounded by the crystal's competing phases, calculated in our DFT code with r²SCAN at 0 K. Any lower form of its own formula is ignored.", "p-type limit: not settled, since the whole cell rearranged around S on Ga (3+), which might pin first. The structures that did settle put it at −0.12 eV or more, counted from the valence-band top into the gap. Only with the Fermi level at that value would interstitial Ga (3+) cost nothing. This is with chemical potentials, counted from the elements at 0 K, of −2.02 eV for Ga and 0.00 eV for S, in equilibrium with elemental S.", "In that growth, with the Fermi level at the valence-band top, the formation energies, in the order in which the donors would pin it, are 0.35 eV for interstitial Ga (3+), 1.42 eV for the S vacancy (2+), 1.57 eV for interstitial Ga (2+, spin 1/2), 4.87 eV for Ga on S (5+), 3.17 eV for Ga on S (3+), 4.49 eV for Ga on S (4+, spin 1/2), 1.95 eV for S on Ga (+), 2.66 eV for interstitial Ga (+), 2.68 eV for the S vacancy (+, spin 1/2) and 2.69 eV for Ga on S (+). Where a defect costs more at a greater charge, by these energies it never takes that charge with the Fermi level in the gap. Interstitial Ga (3+) has 4 S at 2.28 to 2.36 Å.", "n-type limit: 0.18 eV, counted from the conduction-band bottom into the gap. With the Fermi level there, the S vacancy (2−) and the Ga vacancy (3−) cost nothing. This is in the growth that favours n-type doping most, with chemical potentials, counted from the elements at 0 K, of −0.60 eV for Ga and −0.95 eV for S.", "In that growth, with the Fermi level at the conduction-band bottom, the formation energies, in the order in which the acceptors would pin it, are −0.36 eV for the S vacancy (2−), −0.53 eV for the Ga vacancy (3−), 0.09 eV for the Ga vacancy (2−, spin 1/2), 0.08 eV for the S vacancy (−, spin 1/2), 1.49 eV for Ga on S (3−), 1.23 eV for Ga on S (2−, spin 1/2), 1.82 eV for interstitial S (2−), 1.06 eV for Ga on S (−) and 3.01 eV for interstitial S (−, spin 1/2). Where a defect costs more at a greater charge, by these energies it never takes that charge with the Fermi level in the gap. Around the S vacancy (2−), its 2 nearest Ga (at first 2.20 Å away) move about 0.5 Å inwards.", "HSE06 often falls short in a gap this wide. DD-RSH-CAM, a hybrid whose exact exchange follows the crystal's screening in r²SCAN, puts the band edges 3.1 eV apart, by our DFT code and without spin–orbit coupling. With its edges in place of HSE06's, the same defects would give an n-type limit of 0.47 eV. In our tests on four oxides and nitrides, published n-type limits lay within about 0.2 eV of DD-RSH-CAM's, and three p-type ones between the two hybrids'.", "Ga on S (2+) is left out, since it doesn't hold that charge here, and takes electrons from the valence band or from distant atoms. Whether a defect holds a charge was tested only in PBEsol or r²SCAN, so a state that is left out might be held with the Fermi level between r²SCAN's band edge and HSE06's.", "A separate study of the Ga vacancy found a state at a charge of −3 that isn't counted here. In the same growth it would put the n-type limit at 0.33 eV, so the one that is given may be too hopeful.", "Another form of this crystal is 3 meV per atom lower, so this one may be unstable to a distortion that this supercell can't hold."]}, "run_times": {"this_property": ["Our DFT code, r²SCAN single point (5 atoms, 72 k-points): 5 s on 4 vCPUs (AMD EPYC).", "Our DFT code, HSE06 single point with band energies (5 atoms, 72 k-points, bands at 2 k-points): 21 s on 16 vCPUs (AMD EPYC).", "Our DFT code, r²SCAN single point with band energies (5 atoms, 243 k-points, bands at 4 k-points): 7 s on 4 vCPUs (AMD EPYC).", "Our DFT code, r²SCAN DFPT Γ-point phonons, permittivity and Born charges with their ground state (5 atoms, 128 k-points, further k-points of its own for the field's response): 19 s on 16 vCPUs (AMD EPYC).", "pydefect, finite-size charge corrections, 66 runs: 1 to 3 s each on 4 vCPUs, summing to 2.5 min.", "Our DFT code, r²SCAN DFPT permittivity and Born charges with their ground state (5 atoms, 128 k-points, further k-points of its own for the field's response): 54 s on 4 vCPUs (AMD EPYC).", "Our DFT code, RPA@r²SCAN dielectric matrix at one q-point with its ground state (5 atoms, 9 k-points, 986 empty bands, 150 eV screening cutoff): 23 s on 16 vCPUs (Intel Xeon).", "Our DFT code, DD-RSH-CAM single point (5 atoms, 72 k-points): 19 s on 16 vCPUs (Intel Xeon).", "Our DFT code, DD-RSH-CAM's screened stand-in single point with band energies (5 atoms, 72 k-points, bands at 2 k-points): 37 s on 16 vCPUs (Intel Xeon).", "Its runs, timed or not, include those on the perfect crystal, and any on an element, but not those behind its hull of competing phases."]}}